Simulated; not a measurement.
{"material": "Zn(0001) on Ta-ended Ta₂N(10−11) (ε-Fe₂N structure)", "family": "metal films on conducting carbides and nitrides", "design": {"metal": "Zn(0001)", "substrate": "Ta2N(10-11):Ta"}, "interface": "Zn(0001) on Ta-ended Ta₂N(10−11) (ε-Fe₂N structure)", "metal_structure": "hcp", "model": "A clean film on a clean face, at 0 K. It is strained to a common cell with at least six of its atoms to a layer, and never to a smaller one or a multiple of that, even where the two lattices match, so it usually meets the face at many different sites. The work of adhesion is the work to part them, or twice the metal's surface energy if that is less. The contact angle follows from it by the Young–Dupré equation.", "method": "r²SCAN+rVV10 with PAW at 450 eV, in the DFT code. The learned potential PET-MAD searched for the face's reconstruction and the film's placing, and DFT relaxed the lowest that it found, with the ceramic's lower half held and the film's outer layers rigid. There is no dipole correction. Each material's crystal and surface energy, and an insulator's band edges, were calculated once beforehand, and aren't among this design's timed runs.", "check_against_measurements": {"summary": "The work of adhesion was compared with published wetting, mostly read at second hand (Samsonov 1980, Xiao 1996, Nicholas 1998, Frage 2002, and others). Nearly all is of liquid drops, whose works were divided by 0.78, the median ratio of the liquids' measured tensions to the calculated surface energies. Only six pairs on these crystals were scored, too few for a verdict. Changes between Ag, Cu, Co and Ni on TiN were 0.89 J/m² off, against 1.68 for predicting none. The one change of substrate was 2.7 J/m² off, against a single doubtful angle for Co on ZrN, so the least change is supported only for a change of metal. On TiN and TiC, Ag, Cu, Co and Sn came out 0.5 to 1.2 J/m² too high. Pairs that reacted in the laboratory or were disputed were left out, though some are allowed here, such as Co on TiC. The angle was not scored, and the height is unchecked. Those six are all on the rock salt structure. Two that were found later, Cu on Mo₂C and Ag on Ti₂SnC, were missed by 0.1 and 0.2 J/m². The second was calculated to wet fully, so its value is just twice silver's surface energy. The other structures are unchecked, as are films of Sb, Bi and compounds.", "properties": {"work of adhesion": {"bar": "missed, with an error in a change of 1.30 J/m² where at most 0.45 was allowed, on 4 independent changes where 8 were needed", "least_change_taken_as_resolved": "1.5 J/m²"}}}, "warnings": ["This face's ending names its highest atoms, or an ionic crystal's highest cation, which needn't make up its whole outer plane."], "work_of_adhesion_J_per_m2": 1.15, "work_to_part_J_per_m2": 3.19, "work_to_part_before_sides_relax_J_per_m2": 4.16, "work_to_part_by_PET_MAD_J_per_m2": 2.93, "given_back_as_sides_relax_J_per_m2": {"film": 0.77, "ceramic": 0.2}, "contact_angle_degrees": 0, "metal_surface_energy_J_per_m2": 0.58, "ceramic_surface_energy_mean_of_both_faces_J_per_m2": 3.28, "first_layer_above_highest_ceramic_atom_angstrom": 1.67, "first_layer_to_nearest_ceramic_atom": {"Zn–Ta": {"least_angstrom": 2.58, "mean_angstrom": 2.74, "film_atoms": 12, "film_atoms_near_the_least": 11, "near_means_within_angstrom": 0.35}, "Zn–N": {"least_angstrom": 2.87, "mean_angstrom": 3.69, "film_atoms": 12, "film_atoms_near_the_least": 3, "near_means_within_angstrom": 0.35}}, "in_the_top_angstrom_of_a_cell_of_the_bare_face": "3 Ta", "area_angstrom2": 70.9, "film_principal_strains": [0.0084, -0.0123], "angle_as_laid_between_film_shortest_in_plane_bond_and_face_shortest_repeat_degrees": 0.0, "k_mesh": [5, 2, 1], "crystals": ["Ta₂N is indexed in P-31m, with a = 5.279 Å, c = 4.921 Å, as DFT relaxed it. It started from the Materials Project's entry mp-1079438, which PET-MAD relaxed first."], "structure_relaxed_by_PET_MAD": {"cell_angstrom": [[1.931, -4.913, 0.0], [12.503, 4.913, 0.0], [0.0, 0.0, 29.306]], "elements": ["Ta", "Ta", "Ta", "Ta", "Ta", "Ta", "N", "N", "Ta", "Ta", "N", "N", "Ta", "Ta", "N", "N", "Ta", "Ta", "Ta", "Ta", "Ta", "Ta", "Ta", "Ta", "N", "N", "Ta", "Ta", "N", "N", "Ta", "Ta", "N", "N", "Ta", "Ta", "Ta", "Ta", "Ta", "Ta", "Ta", "Ta", "N", "N", "Ta", "Ta", "N", "N", "Ta", "Ta", "N", "N", "Ta", "Ta", "Zn", "Zn", "Zn", "Zn", "Zn", "Zn", "Zn", "Zn", "Zn", "Zn", "Zn", "Zn", "Zn", "Zn", "Zn", "Zn", "Zn", "Zn", "Zn", "Zn", "Zn", "Zn", "Zn", "Zn", "Zn", "Zn", "Zn", "Zn", "Zn", "Zn", "Zn", "Zn", "Zn", "Zn", "Zn", "Zn", "Zn", "Zn", "Zn", "Zn", "Zn", "Zn", "Zn", "Zn", "Zn", "Zn", "Zn", "Zn"], "positions_angstrom": [[12.233, 3.103, 14.627], [7.015, -1.609, 14.669], [9.662, 2.734, 14.084], [4.314, -2.164, 14.191], [7.361, 1.045, 13.632], [2.031, -3.897, 13.958], [9.429, 0.843, 13.284], [2.173, 0.885, 13.328], [11.527, 0.75, 12.992], [4.315, 0.741, 13.156], [13.033, 2.241, 12.87], [5.763, 2.28, 12.878], [9.156, -1.083, 12.581], [1.918, -1.055, 12.656], [11.301, -1.218, 12.216], [4.06, -1.209, 12.281], [11.547, 3.578, 11.925], [6.221, -1.348, 11.959], [9.18, 1.756, 11.335], [3.866, -3.168, 11.392], [13.517, 1.519, 10.926], [6.239, 1.517, 10.9], [11.122, -0.358, 10.239], [3.894, -0.346, 10.291], [11.331, 4.453, 9.996], [6.046, -0.46, 9.996], [8.183, -0.565, 9.728], [0.966, -0.565, 9.728], [9.654, 0.958, 9.438], [2.437, 0.958, 9.438], [11.115, 2.492, 9.107], [5.829, -2.422, 9.107], [13.24, 2.412, 8.883], [7.955, -2.501, 8.883], [8.162, 2.275, 8.646], [2.876, -2.638, 8.646], [13.099, 0.456, 8.083], [5.882, 0.456, 8.083], [9.98, 0.173, 7.452], [2.764, 0.173, 7.452], [13.033, 3.26, 6.89], [7.748, -1.654, 6.89], [9.882, -1.759, 6.614], [2.665, -1.759, 6.614], [10.087, 3.144, 6.505], [4.801, -1.769, 6.505], [13.572, -0.297, 6.042], [6.356, -0.297, 6.042], [7.845, 1.229, 5.957], [2.559, -3.684, 5.957], [9.898, 1.328, 5.5], [4.612, -3.585, 5.5], [11.942, 1.009, 5.64], [4.726, 1.009, 5.64], [3.319, -3.212, 16.67], [4.138, -5.878, 15.555], [5.728, -3.807, 16.005], [7.559, -1.658, 17.236], [6.929, -6.174, 16.709], [8.168, -4.076, 16.056], [9.608, -1.84, 15.76], [12.107, 0.169, 15.55], [10.736, -4.332, 16.173], [12.356, -2.285, 16.731], [14.334, -0.354, 16.895], [15.143, -2.866, 16.898], [2.981, -4.704, 19.15], [3.942, -7.123, 19.082], [5.41, -5.038, 18.391], [7.09, -3.129, 19.237], [4.547, -2.634, 19.043], [8.042, -5.488, 19.1], [9.604, -3.443, 18.528], [11.241, -1.504, 19.11], [8.747, -0.993, 19.283], [12.202, -4.004, 18.62], [13.813, -1.92, 19.059], [12.835, 0.534, 18.994], [3.154, -3.22, 21.435], [4.119, -5.676, 21.435], [5.72, -3.629, 21.435], [7.321, -1.582, 21.435], [6.686, -6.086, 21.435], [8.287, -4.039, 21.435], [9.888, -1.991, 21.435], [11.489, 0.056, 21.435], [10.853, -4.448, 21.435], [12.454, -2.401, 21.435], [14.055, -0.354, 21.435], [15.021, -2.81, 21.435], [2.942, -4.721, 23.806], [3.907, -7.178, 23.806], [5.508, -5.13, 23.806], [7.109, -3.083, 23.806], [4.543, -2.674, 23.806], [8.075, -5.54, 23.806], [9.676, -3.493, 23.806], [11.277, -1.446, 23.806], [8.71, -1.036, 23.806], [12.242, -3.902, 23.806], [13.843, -1.855, 23.806], [12.878, 0.602, 23.806]]}, "structure_relaxed_by_DFT": {"cell_angstrom": [[1.931, -4.913, 0.0], [12.503, 4.913, 0.0], [0.0, 0.0, 29.306]], "elements": ["Ta", "Ta", "Ta", "Ta", "Ta", "Ta", "N", "N", "Ta", "Ta", "N", "N", "Ta", "Ta", "N", "N", "Ta", "Ta", "Ta", "Ta", "Ta", "Ta", "Ta", "Ta", "N", "N", "Ta", "Ta", "N", "N", "Ta", "Ta", "N", "N", "Ta", "Ta", "Ta", "Ta", "Ta", "Ta", "Ta", "Ta", "N", "N", "Ta", "Ta", "N", "N", "Ta", "Ta", "N", "N", "Ta", "Ta", "Zn", "Zn", "Zn", "Zn", "Zn", "Zn", "Zn", "Zn", "Zn", "Zn", "Zn", "Zn", "Zn", "Zn", "Zn", "Zn", "Zn", "Zn", "Zn", "Zn", "Zn", "Zn", "Zn", "Zn", "Zn", "Zn", "Zn", "Zn", "Zn", "Zn", "Zn", "Zn", "Zn", "Zn", "Zn", "Zn", "Zn", "Zn", "Zn", "Zn", "Zn", "Zn", "Zn", "Zn", "Zn", "Zn", "Zn", "Zn"], "positions_angstrom": [[12.222, 3.134, 14.6], [7.048, -1.625, 14.653], [9.646, 2.764, 14.07], [4.34, -2.154, 14.173], [7.33, 1.05, 13.636], [1.994, -3.886, 13.917], [9.398, 0.858, 13.268], [2.13, 0.892, 13.302], [11.501, 0.759, 12.963], [4.28, 0.729, 13.12], [13.016, 2.236, 12.87], [5.752, 2.264, 12.864], [9.152, -1.082, 12.51], [1.917, -1.067, 12.589], [11.286, -1.215, 12.191], [4.052, -1.213, 12.248], [11.537, 3.592, 11.904], [6.218, -1.337, 11.94], [9.193, 1.747, 11.328], [3.871, -3.171, 11.38], [13.511, 1.518, 10.905], [6.244, 1.513, 10.889], [11.122, -0.358, 10.218], [3.89, -0.351, 10.258], [11.331, 4.453, 9.996], [6.046, -0.46, 9.996], [8.183, -0.565, 9.728], [0.966, -0.565, 9.728], [9.654, 0.958, 9.438], [2.437, 0.958, 9.438], [11.115, 2.492, 9.107], [5.829, -2.422, 9.107], [13.24, 2.412, 8.883], [7.955, -2.501, 8.883], [8.162, 2.275, 8.646], [2.876, -2.638, 8.646], [13.099, 0.456, 8.083], [5.882, 0.456, 8.083], [9.98, 0.173, 7.452], [2.764, 0.173, 7.452], [13.033, 3.26, 6.89], [7.748, -1.654, 6.89], [9.882, -1.759, 6.614], [2.665, -1.759, 6.614], [10.087, 3.144, 6.505], [4.801, -1.769, 6.505], [13.572, -0.297, 6.042], [6.356, -0.297, 6.042], [7.845, 1.229, 5.957], [2.559, -3.684, 5.957], [9.898, 1.328, 5.5], [4.612, -3.585, 5.5], [11.942, 1.009, 5.64], [4.726, 1.009, 5.64], [3.337, -3.209, 16.589], [4.151, -5.854, 15.51], [5.769, -3.846, 15.972], [7.562, -1.673, 17.18], [6.94, -6.196, 16.678], [8.228, -4.094, 16.121], [9.634, -1.863, 15.77], [11.981, 0.199, 15.553], [10.811, -4.378, 16.19], [12.364, -2.3, 16.694], [14.296, -0.28, 16.794], [15.179, -2.821, 16.802], [3.004, -4.669, 19.028], [3.972, -7.097, 18.966], [5.462, -5.024, 18.417], [7.097, -3.107, 19.135], [4.568, -2.609, 18.962], [8.075, -5.459, 18.99], [9.655, -3.413, 18.572], [11.282, -1.444, 18.994], [8.794, -0.955, 19.146], [12.243, -3.915, 18.718], [13.86, -1.852, 18.948], [12.863, 0.589, 18.923], [3.173, -3.187, 21.3], [4.138, -5.644, 21.3], [5.74, -3.596, 21.3], [7.341, -1.549, 21.3], [6.705, -6.053, 21.3], [8.306, -4.006, 21.3], [9.907, -1.959, 21.3], [11.508, 0.088, 21.3], [10.872, -4.415, 21.3], [12.474, -2.368, 21.3], [14.075, -0.321, 21.3], [15.04, -2.778, 21.3], [2.961, -4.688, 23.67], [3.927, -7.145, 23.67], [5.528, -5.098, 23.67], [7.129, -3.05, 23.67], [4.562, -2.641, 23.67], [8.094, -5.507, 23.67], [9.695, -3.46, 23.67], [11.296, -1.413, 23.67], [8.73, -1.003, 23.67], [12.262, -3.869, 23.67], [13.863, -1.822, 23.67], [12.897, 0.634, 23.67]]}, "work_of_adhesion_is_capped": "The calculated work to part is larger than the metal's own work of cohesion, so the work of adhesion is the latter. The work to part is the interface's, and a margin of under about 0.1 J/m² doesn't settle which would break first.", "run_times": ["search of a film's placings with PET-MAD (102 atoms): 103 s on 16 vCPUs (AMD EPYC).", "r²SCAN+rVV10 relaxation of a slab, 5 runs (48 to 102 atoms): 69 to 2,013 s each on 16 vCPUs (AMD EPYC, Intel Xeon)."]}